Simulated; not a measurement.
{"material": "amorphous Hf₉₂Zr₈ oxide", "family": "amorphous high-κ oxides", "design": {"base": "Hf", "second": "Zr", "second_percent": 8, "third": null, "third_percent": 0, "fourth": null, "fourth_percent": 0, "nitrogen": 0}, "nominal_atomic_percent": {"Hf": 30.67, "O": 66.67, "Zr": 2.67}, "method": "One cell of this glass, which learned potentials quenched from the melt and DFT then relaxed. One cell's values scatter about the glass's. Springs kept the hot anions from pairing. So fast a quench leaves more disorder than a real glass has, and the composition may really crystallise or unmix. VASP then calculated the cells in r²SCAN+rVV10 at one k-point, without spin. A cell counts as relaxed if no force is over 0.15 eV/Å. A learned potential proposes how the ions follow a strain or a field, and directions in which it slides are pinned. That can leave one cell's modulus a fifth too high. The moduli are Voigt's averages, an upper bound. Neighbours are counted within 1.32 times the cation's usual distance to its three nearest anions, and their means are over the cations. The mean bond length averages each kind of bond's median. The formation energy is from the elements' crystals and molecules, whose runs had their own cutoff and k-meshes, with no correction. The electrons' responses are plain r²SCAN's. The spectrum is of independent electrons on a finer mesh, with the empty bands raised by HSE06's shift. Tauc's line is fitted where α is 30,000 to 200,000 per cm, and no gap is given where it ends well below the cells' lowest transitions. The index is at 633 nm, from ε∞ in a finite field, with that spectrum's dispersion.", "check_against_measurements": {"summary": "Against measurements on dense films and bulk glasses of oxides and oxynitrides, this method's mean error, and its root-mean-square error in a change, were: density 1% low and 5% (45 cases); Young's modulus 18% low and 21% (29 cases); index 1% high and 3% (34 cases); dielectric constant κ 3% low and 37% (76 cases); Tauc gap 13% low and 23% (31 cases, and 1 with no value). Over amorphous materials of all sorts, they were 1% high and 2% for 50 bond lengths, and 1% high and 13% for 53 coordination numbers. No formation energy or thermal conductivity was compared.", "properties": {"density": {"bar": "met", "least_change_taken_as_resolved": "12%"}, "Young's modulus": {"bar": "missed, with an error in a change of 21% (23% among films), against a bar of 11% and 64% for predicting no change", "least_change_taken_as_resolved": "26%"}, "refractive index": {"bar": "missed, with an error in a change of 4.1% among films, against a bar of 3.5% and 19% for predicting no change", "least_change_taken_as_resolved": "7%"}, "dielectric constant κ": {"bar": "missed, with an error in a change of 37% (45% among films), against a bar of 15% and 90% for predicting no change", "least_change_taken_as_resolved": "57%"}, "Tauc gap": {"bar": "missed, with an error in a change of 23%, against a bar of 9% and 39% for predicting no change", "least_change_taken_as_resolved": "26%"}, "mean bond length": {"bar": "missed, with an error in a change of 2.7% among films, against a bar of 2% and 22% for predicting no change", "least_change_taken_as_resolved": "4%"}, "mean coordination number": {"bar": "missed, with an error in a change of 13% (15% among films), against a bar of 10% and 69% for predicting no change", "least_change_taken_as_resolved": "17%"}}}, "atoms_in_the_cell": {"Hf": 31, "O": 66, "Zr": 2}, "density_g_per_cm3": 9.131, "youngs_modulus_gpa": 142.921, "mean_coordination": 6.424, "mean_bond_length_angstrom": 2.093, "formation_energy_ev_per_atom": -3.701, "static_dielectric_constant": 18.647, "refractive_index": 2.094, "tauc_gap_ev": 5.254, "bulk_modulus_gpa": 131.829, "shear_modulus_gpa": 54.165, "electronic_dielectric_constant": 4.257, "hse06_gap_between_levels_at_gamma_ev": 5.13, "failures": [], "structure_from_the_learned_potential": {"cubic_cell_side_angstrom": 10.84, "positions_angstrom": {"Hf": [[7.989, 1.691, 0.699], [0.315, 0.906, 5.65], [9.457, 4.285, 6.405], [4.636, 8.036, 4.923], [5.717, 5.324, 7.04], [1.774, 8.783, 3.551], [2.829, 1.198, 9.299], [0.463, 3.686, 3.784], [8.543, 7.33, 6.906], [5.552, 9.876, 10.614], [7.052, 2.214, 4.405], [9.955, 5.121, 0.453], [2.848, 6.921, 8.579], [3.826, 7.016, 1.229], [7.537, 3.89, 9.261], [10.443, 2.072, 9.284], [5.564, 9.051, 7.705], [5.5, 1.583, 7.245], [2.504, 4.263, 0.71], [8.436, 10.648, 7.759], [0.614, 1.105, 1.779], [1.117, 6.399, 5.834], [6.691, 6.931, 9.945], [3.575, 0.341, 4.721], [2.383, 3.39, 6.79], [8.082, 9.587, 4.478], [0.476, 8.58, 0.61], [6.68, 7.787, 2.199], [9.521, 6.678, 3.306], [6.405, 4.416, 1.973], [0.61, 9.333, 8.403]], "O": [[4.948, 8.736, 1.357], [9.595, 0.916, 1.433], [10.399, 0.631, 7.772], [2.785, 5.516, 2.257], [1.019, 1.344, 10.633], [7.404, 0.428, 3.73], [1.365, 2.609, 8.429], [8.348, 5.696, 10.023], [2.804, 7.103, 4.73], [6.264, 8.74, 3.942], [9.57, 8.845, 7.757], [4.572, 9.795, 6.068], [3.66, 9.377, 3.699], [1.564, 8.046, 9.768], [4.478, 3.736, 1.895], [0.818, 4.725, 10.56], [7.517, 2.767, 2.415], [3.776, 0.166, 0.071], [7.188, 8.467, 0.333], [10.196, 7.059, 1.209], [0.321, 7.607, 4.233], [0.309, 3.063, 5.995], [8.586, 8.527, 2.776], [7.312, 9.222, 6.456], [7.36, 1.047, 6.658], [4.328, 7.312, 7.208], [5.894, 5.23, 9.094], [2.381, 1.648, 5.708], [9.269, 3.249, 10.799], [2.161, 8.031, 1.655], [1.421, 3.06, 2.046], [10.525, 9.768, 10.14], [10.158, 4.755, 2.407], [9.381, 3.528, 8.257], [6.25, 0.629, 0.88], [10.398, 5.285, 4.774], [7.75, 5.308, 6.812], [6.78, 7.298, 7.939], [3.25, 5.924, 10.402], [10.233, 6.179, 7.056], [0.745, 9.966, 2.156], [5.529, 6.249, 5.258], [8.643, 3.108, 5.052], [7.716, 5.966, 2.523], [3.421, 2.691, 10.695], [1.568, 10.312, 4.891], [6.631, 3.287, 0.115], [3.776, 2.408, 7.95], [4.887, 0.102, 8.572], [2.07, 10.597, 8.202], [7.015, 9.804, 9.0], [2.072, 4.515, 4.785], [8.585, 7.416, 4.983], [4.823, 8.196, 9.552], [3.487, 1.128, 2.872], [8.4, 1.279, 9.464], [5.889, 3.968, 3.929], [1.533, 7.892, 7.203], [4.213, 4.268, 6.13], [6.41, 3.295, 7.664], [5.832, 6.172, 0.788], [5.154, 1.588, 5.271], [2.117, 5.391, 7.467], [4.879, 6.698, 3.003], [0.118, 1.673, 3.766], [9.578, 10.521, 5.517]], "Zr": [[4.479, 1.692, 1.288], [4.097, 5.047, 4.112]]}}, "structure_relaxed_by_dft": {"cubic_cell_side_angstrom": 10.719, "positions_angstrom": {"Hf": [[7.952, 1.513, 1.032], [0.549, 0.819, 5.896], [9.453, 4.205, 6.534], [4.565, 7.964, 4.797], [5.777, 4.99, 6.913], [1.717, 8.691, 3.523], [2.827, 1.166, 9.06], [0.341, 3.555, 3.877], [8.372, 7.246, 6.856], [5.564, 9.69, 10.544], [7.254, 2.171, 4.355], [9.628, 5.06, 0.528], [2.824, 7.128, 8.491], [3.74, 6.899, 1.251], [7.338, 3.49, 9.309], [10.315, 2.044, 9.583], [5.421, 9.142, 7.467], [5.095, 1.75, 6.708], [2.296, 4.227, 0.629], [8.231, 10.667, 7.638], [0.997, 1.105, 1.866], [1.129, 6.396, 5.803], [6.44, 6.672, 9.749], [3.586, 0.353, 4.398], [2.377, 3.437, 6.847], [8.087, 9.523, 4.4], [0.379, 8.57, 0.652], [6.665, 7.676, 2.147], [9.471, 6.567, 3.333], [6.362, 4.362, 2.055], [0.415, 9.366, 8.364]], "O": [[4.929, 8.56, 1.358], [9.899, 1.247, 1.007], [10.128, 0.709, 7.943], [2.802, 5.381, 2.212], [1.301, 1.067, 10.515], [7.845, 0.518, 3.341], [1.329, 2.594, 8.468], [8.09, 5.504, 9.893], [2.684, 7.093, 4.605], [6.274, 8.696, 3.859], [9.296, 8.794, 7.763], [4.678, 9.879, 5.701], [3.641, 9.232, 3.484], [1.594, 8.286, 9.701], [4.485, 3.529, 2.296], [0.513, 4.312, 10.433], [7.664, 2.878, 2.453], [3.948, 0.22, 10.563], [7.122, 8.203, 0.207], [10.141, 6.929, 1.21], [0.229, 7.619, 4.291], [0.441, 2.956, 6.085], [8.568, 8.442, 2.71], [7.228, 9.137, 6.36], [7.143, 1.022, 6.271], [4.029, 7.755, 6.96], [5.706, 4.935, 8.931], [2.777, 1.634, 5.797], [8.82, 3.259, 0.143], [2.081, 7.931, 1.643], [1.356, 3.119, 2.099], [10.154, 9.676, 10.096], [10.018, 4.687, 2.478], [9.234, 3.404, 8.338], [6.215, 0.423, 1.086], [10.346, 5.263, 4.853], [7.716, 5.201, 6.556], [6.53, 7.122, 7.75], [2.994, 5.936, 10.281], [10.095, 6.098, 7.114], [0.582, 9.851, 2.219], [5.09, 6.09, 5.395], [8.931, 3.084, 4.914], [7.734, 5.901, 2.317], [3.359, 2.738, 10.617], [1.695, 10.203, 4.866], [6.278, 2.968, 0.334], [3.806, 2.633, 8.067], [4.596, 0.251, 8.021], [1.772, 10.69, 7.715], [6.779, 9.849, 8.866], [2.075, 4.433, 4.807], [8.436, 7.351, 4.924], [4.662, 8.098, 9.398], [3.098, 0.992, 2.479], [8.081, 1.383, 9.501], [6.164, 4.069, 4.058], [1.335, 7.874, 7.206], [4.349, 3.774, 5.985], [6.455, 3.062, 7.479], [5.636, 5.948, 0.75], [5.225, 1.569, 4.592], [2.316, 5.461, 7.353], [4.932, 6.549, 3.019], [0.385, 1.529, 3.873], [9.568, 10.443, 5.624]], "Zr": [[4.527, 1.741, 1.172], [4.058, 4.821, 4.056]]}}, "run_times": ["melt and quench on the learned potential PET-MAD-S 1.6 (with VASP's single points, to correct its pressure), 6 runs (99 to 102 atoms): 4,511 to 11,096 s each on 4 vCPUs (AMD EPYC).", "r²SCAN+rVV10 relaxation in VASP, 6 runs (99 to 102 atoms): 331 to 805 s each on 16 vCPUs (AMD EPYC).", "r²SCAN response to a field in VASP, 4 runs (99 to 102 atoms): 1,334 to 2,239 s each on 16 vCPUs (AMD EPYC).", "r²SCAN+rVV10 force constants in VASP, 4 runs (99 to 102 atoms): 459 to 831 s each on 16 vCPUs (AMD EPYC).", "r²SCAN+rVV10 elastic constants in VASP, 6 runs (99 to 102 atoms): 819 to 1,478 s each on 16 vCPUs (AMD EPYC, Intel Xeon).", "HSE06 levels in VASP, 4 runs (99 to 102 atoms): 217 to 342 s each on 16 vCPUs (AMD EPYC, Intel Xeon).", "r²SCAN optical spectrum in VASP, 4 runs (99 to 102 atoms): 804 to 1,076 s each on 16 vCPUs (AMD EPYC, Intel Xeon)."]}